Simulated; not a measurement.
{"formula": "BaIrZnGa2", "space_group": "P4/mmm", "property": "surface energy and work function", "of": {"face": "(1 0 1)", "terminations": ["ZnGa, with BaIrGa at 1.72 Å beneath it as cut", "BaIrGa, with ZnGa at 1.72 Å beneath it as cut"]}, "method": {"name": "r²SCAN on a slab", "program": "dft", "known_error": "In our r²SCAN tests, work functions were 0.2 eV too low on average and up to 0.7 (37 faces of 16 crystals), and five elements' mean surface energies within 21% of measurement; compounds' are untested."}, "notes": ["The slab was started in the crystal's magnetic order, and no other was tried at the face.", "The surface stress is rough: in our test on one face of a metal, it went from 0.8 to 1.9 N/m with the mesh and the thickness.", "The cut breaks 12.1 Ba–Ga (3.44 Å), 6.0 Ba–Zn (3.40 Å), 3.0 Ir–Ga (2.41 Å) and 3.0 Ir–Zn (2.46 Å) bonds per nm², for the two new faces together.", "The slab's two sides differ, so its energy and stress are their means, and any pair of numbers is in the order of the terminations.", "The slab is bare and stoichiometric. A learned potential (PET-OMat) chose its cut and starting positions, from which r²SCAN relaxed it, with its middle held. A reconstruction may have been missed, and no other thickness was tried.", "The values leave out spin–orbit coupling."], "values": {"mean_surface_energy_J_per_m2": 1.08, "work_function_eV": [3.71, 3.05], "mean_tensile_surface_stress_averaged_over_directions_N_per_m": 1.0, "outer_atoms_move_out_from_slab_middle_A": [{"Zn": -0.35, "Ga": -0.32}, {"Ir": -0.18, "Ga": 0.22, "Ba": 0.24}]}, "structure": {"cell": {"a": 4.811, "c": 4.924}, "sites": [["Ba", "1a", 0, 0, 0], ["Ir", "1d", 0.5, 0.5, 0.5], ["Zn", "1c", 0.5, 0.5, 0], ["Ga", "2e", 0, 0.5, 0.5]], "relaxed_in": "r²SCAN", "starting_structure": "a calculated one from the Open Quantum Materials Database", "slab": {"atoms": 15, "thickness_A": 10.3, "surface_cell": {"a": 4.81, "b": 6.88, "gamma": 90.0}}}, "ground_state": {"method": "r²SCAN", "program": "dft", "energy_above_hull_meV_per_atom": 0, "magnetic_order": "none"}, "notes_on_the_results": {"notes": ["Another cut of this face gives 1.05 J/m²."]}, "run_times": {"this_property": ["The learned potential PET-OMat, first guess at the structure, which DFT may not use (5 atoms): 10 s on 4 vCPUs (Intel Xeon).", "The learned potential PET-OMat, screening and relaxations of candidate slabs, 3 runs (at most 96 atoms): from 48 s (1 face) to 5.1 min (12 faces) on 16 vCPUs (AMD EPYC), summing to 7.3 min.", "r²SCAN relaxation in a fixed cell, 6 runs (spin-polarised, cell with vacuum): from 75 s (15 atoms, 64 k-points, 5 steps) to 4.2 min (15 atoms, 48 k-points, 6 steps) on 16 vCPUs, summing to 14 min.", "r²SCAN single point, 13 runs: from 19 s (15 atoms, 132 k-points, cell with vacuum) to 4.7 min (30 atoms, 72 k-points, spin-polarised, cell with vacuum) on 16 vCPUs, summing to 15 min.", "r²SCAN single point, 3 runs: from 24 s (5 atoms, 2,016 k-points) to 63 s (15 atoms, 144 k-points, cell with vacuum) on 4 vCPUs (Intel Xeon), summing to 2.2 min.", "Together these used 9.7 vCPU-hours.", "These runs were for 6 cuts of its faces together."]}}